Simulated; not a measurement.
{"formula": "CuSBr", "space_group": "P-3m1", "property": "orbital make-up of the electronic states", "method": {"name": "r²SCAN+rVV10, with Löwdin's projections of the states", "program": "our DFT code", "known_error": "In our tests on 61 crystals, our DFT code and VASP agreed within 0.05 eV on a centre and 1 point on a share nine times in ten, but another choice of orbitals often changes a share by 10 to 60% of itself, and typically moves a centre by 0.1 eV, or by 0.3 for an early metal's d and 0.7 for a metal's p."}, "notes": ["Our DFT code projects the states on free atoms' orbitals, made orthogonal by Löwdin's method, and our own script averages over energy, so counts and shares are approximate.", "A shell's centre is the mean energy of the middle 80% of its filled states, over all its element's atoms, and its marks are the means around their 10% and 90% points. Its count includes its share of the bonds, so a formally empty shell has one too.", "Energies are from the Fermi level, and states are counted down to −12 eV, or −17 for S 3p and Br 4p. A shell may have gaps between its marks, so its centre is a mean and needn't be a level. Weight in a distant band can pull a mark far out, and the centre too.", "Densities of states are of both spins, and are converged to about 5%, except beside narrow peaks and in dips. Those at the Fermi level are averaged over about 0.1 eV, so beside a steep edge they take in its tail.", "The rest of the states lies in shells that aren't named, such as most elements' outer s, or in no orbital, as between the atoms. Most metals' empty p shells aren't projected on, so their neighbours' counts and shares take in part of that weight.", "These states are calculated without spin–orbit coupling, which would split Br 4p.", "The remaining notes are on the crystal's structure and ground state.", "r²SCAN binds monovalent Cu in halides too weakly against divalent Cu and the metal, by 0.3 to 0.5 eV for each Cu atom in our tests against measurement. So it makes the real CuCl, CuBr and CuI unstable, and halides with less Cu too stable."], "structure": {"cell": {"a": 3.64, "c": 10.455}, "sites": [["Cu", "2d", "1/3", "2/3", 0.2084], ["S", "2c", 0, 0, 0.0956], ["Br", "2d", "1/3", "2/3", 0.6509]], "relaxed_in": "r²SCAN+rVV10", "starting_structure": "a calculated one from the Alexandria database"}, "values": {"filled_shells": {"Cu 3d": {"electrons_per_atom": 9.6, "centre_eV": -2.46, "lower_mark_eV": -4.0, "upper_mark_eV": -1.0}, "S 3p": {"electrons_per_atom": 4.3, "centre_eV": null, "lower_mark_eV": null, "upper_mark_eV": -1.3}, "Br 4p": {"electrons_per_atom": 5.4, "centre_eV": -2.92, "lower_mark_eV": -4.8, "upper_mark_eV": -0.7}}, "states_at_the_fermi_level_per_eV_per_atom": 0.3, "mean_states_per_eV_per_atom_in_ranges_from_the_fermi_level": {"−1.5 to 0 eV": 0.74, "−0.3 to 0 eV": 0.29, "0 to 0.3 eV": 0.37, "0 to 1.5 eV": 0.22}, "shares_at_the_fermi_level_percent": {"S 3p": 36, "Cu 3d": 34, "Br 4p": 25, "the rest": 4}, "states_at_the_fermi_level_per_eV_per_atom_of_its_element": {"Cu 3d": 0.31, "S 3p": 0.33, "Br 4p": 0.23}}, "ground_state": {"method": "r²SCAN+rVV10", "program": "our DFT code", "energy_above_hull_meV_per_atom": 12, "magnetic_order": "none"}, "notes_on_the_results": {"notes": ["Part of S 3p lies far down, among the s bands, which pull its lower mark down to −8.1 eV, and can pull its centre too, which comes out at −4.74 eV, so neither is given as a value.", "Within 1.5 eV of the Fermi level the density of states, per eV and atom and averaged over about 0.1 eV, is highest (1.33) at −0.50 eV. It stays above half of that from −1.23 to −0.33 eV. Within 1.5 eV of the Fermi level it is lowest (0.000) at the upper end of that range.", "The remaining notes are on the crystal's structure and ground state.", "The crystal's relaxation began in space group C2/m with 6 atoms in the primitive cell, and ended within 0.03 Å of the higher symmetry of space group P-3m1."]}, "run_times": {"this_property": ["Our DFT code, r²SCAN+rVV10 single point with density of states (6 atoms, 484 k-points, 3,087-point k-mesh for the density of states): 25 s on 16 vCPUs (Intel Xeon)."]}}